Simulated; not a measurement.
{"formula": "CaO2", "space_group": "C2/c", "property": "point defect", "of": {"defect": "C on O's site"}, "method": {"name": "DD-RSH-CAM supercell at one k-point, with the atoms held where r²SCAN left them after a search in PBEsol, and corrected for its size", "program": "VASP 6.6.1, with our DFT code for the band gap and the permittivities, and pydefect 0.10.1 for the correction", "known_error": "Four deep acceptors' levels were 0.4 to 1.2 eV deeper than measured."}, "notes": ["Charges from +2 to −2 were calculated, in a supercell of 72 atoms whose images lie 10.6 Å apart. There, at one mean-value k-point, away from Γ, VASP relaxed 15 defect structures with PBEsol, and then, with r²SCAN, the best at each charge that the defect held. A relaxation stops, often at its first step in the second functional, once it is predicted to gain under 4 meV more in the first or 8 meV in the second, and that gain is counted. One that runs out of steps may have up to 50 meV left. The size correction (after Kumagai and Oba) uses a static permittivity of 7.7 to 9.2 by axis.", "Only the nearest neighbours are listed, so longer bonds may be left out.", "In our tests on nine oxides of Zn, Cd or main-group metals, DD-RSH-CAM's gap was always wider than the measured one, by 0.7 eV on average. So this gap may be too wide, and levels may lie nearer one edge or both than is given.", "The remaining notes are on the crystal's structure and ground state.", "The gap in r²SCAN is typically 20 to 30% too narrow, by our tests."], "caution": "Some of these results are doubtful; see the notes after them.", "structure": {"cell": {"a": 6.768, "b": 3.636, "c": 6.995, "beta": 118.15}, "sites": [["Ca", "4e", 0, 0.1422, 0.25], ["O", "8f", 0.2434, 0.1434, 0.0879]], "relaxed_in": "r²SCAN", "starting_structure": "a calculated one from the Open Quantum Materials Database"}, "values": {"host_band_gap_eV": 7.58, "stable_charges": null, "transition_levels": [{"charges": "+2/0", "above_valence_band_eV": 2.66, "below_conduction_band_eV": 4.91}, {"charges": "0/-1", "above_valence_band_eV": null, "below_conduction_band_eV": null}, {"charges": "-1/-2", "above_valence_band_eV": null, "below_conduction_band_eV": null}]}, "ground_state": {"method": "r²SCAN", "program": "our DFT code", "energy_above_hull_meV_per_atom": 0, "magnetic_order": "none"}, "notes_on_the_results": {"notes": ["VASP then ran DD-RSH-CAM on five of the defect's structures and on the perfect cell, with the atoms held. Those are the states that were stable in r²SCAN or might become so, and the hybrid hasn't tested any other charge. The valence-band top is the perfect cell's highest level, moved by r²SCAN's step from its k-point to the true top, and the gap of 7.6 eV is DD-RSH-CAM's by our DFT code. DD-RSH-CAM's share of exact exchange falls from 100% at short range to 31% at long range, which is the inverse of the crystal's electronic permittivity, and is half way between at 0.3 Å.", "The study in r²SCAN has these doubts. At a charge of −1, but for the move of the conduction-band bottom to HSE06's, electrons are bound hardly more deeply than in the perfect crystal, if at all, and may lie on the host. So that charge isn't counted. Whether a charge more negative than 0 is stable isn't known, since that turns on an energy that this method can't give. The hybrid ran only on its structures, so a level beside a charge of −1 isn't settled here either.", "As the Fermi level rises through the gap, the defect's charge seems to go from +2 to 0, then −1, then −2. (+2/0) lies 2.66 eV above the valence-band top and 4.91 eV below the conduction-band bottom. It takes more than one electron at once (negative U), and there the charge +1 lies 0.53 eV higher. (0/−1) isn't settled, and came out 3.97 eV above the valence-band top and 3.60 eV below the conduction-band bottom. (−1/−2) isn't settled, and came out 4.22 eV above the valence-band top and 3.36 eV below the conduction-band bottom.", "Counting from the valence-band top, the study from r²SCAN's energies, in HSE06's gap of 5.2 eV, has (+2/0) at 1.01 eV; (0/−1) at 2.27 eV; (−1/−2) at 2.71 eV. That puts (+2/0) 4.16 eV, (0/−1) 2.90 eV and (−1/−2) 2.46 eV below HSE06's conduction-band bottom. Not all of that study's levels are settled.", "At a charge of −2, it has 2 O at 1.31 Å, where O had 1 O at 1.49 Å, and lies 0.3 Å off the site, and one O atom has moved 1.5 Å towards the defect's site. At a charge of −1, with one unpaired electron and 93% of the atoms' spin on two O, it has 2 O at 1.29 to 1.33 Å, where O had 1 O at 1.49 Å, and one O atom has moved 1.5 Å towards the defect's site. At a charge of 0, it has 2 O at 1.29 to 1.32 Å, where O had 1 O at 1.49 Å, and lies 0.3 Å off the site, and one O atom has moved 1.5 Å towards the defect's site. At a charge of +2, it has 3 O at 1.24 to 1.39 Å, where O had 1 O at 1.49 Å, and lies 0.7 Å off the site, and one O atom has moved 1.9 Å towards the defect's site.", "At a charge of −2, DD-RSH-CAM leaves a force of 2.6 eV/Å, net of any in the perfect cell, on an atom, so that state might gain up to some tenths of an eV by relaxing.", "Another form of this crystal is 4 meV per atom lower, so this one may be unstable to a distortion that this supercell can't hold."]}, "run_times": {"this_property": ["Our DFT code, r²SCAN DFPT permittivity and Born charges with their ground state (6 atoms, 128 k-points, further k-points of its own for the field's response): 8 s on 16 vCPUs (AMD EPYC).", "Our DFT code, RPA@r²SCAN dielectric matrix at one q-point with its ground state (6 atoms, 9 k-points, 681 empty bands, 150 eV screening cutoff): 7 s on 4 vCPUs (AMD EPYC).", "Our DFT code, DD-RSH-CAM single point (6 atoms, 64 k-points): 13 s on 16 vCPUs (AMD EPYC).", "Our DFT code, DD-RSH-CAM's screened stand-in single point with band energies (6 atoms, 64 k-points, bands at 2 k-points): 11 s on 16 vCPUs (Intel Xeon).", "Our DFT code, r²SCAN single point (6 atoms, 128 k-points): 6 s on 4 vCPUs (AMD EPYC).", "Our DFT code, HSE06 single point with band energies (6 atoms, 64 k-points, bands at 2 k-points): 16 s on 16 vCPUs (AMD EPYC).", "Our DFT code, r²SCAN single point with band energies (6 atoms, 256 k-points, bands at 4 k-points): 6 s on 4 vCPUs (AMD EPYC).", "Our DFT code, r²SCAN DFPT Γ-point phonons, permittivity and Born charges with their ground state (6 atoms, 128 k-points, further k-points of its own for the field's response): 12 s on 16 vCPUs (AMD EPYC).", "pydefect, finite-size charge corrections, 20 runs: 2 to 3 s each on 4 vCPUs, summing to 43 s.", "Its runs, timed or not, include those on the perfect crystal, and the semilocal search for the defect's structures."]}}